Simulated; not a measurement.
{"material": "amorphous NbTaO₅ on 4H-SiC", "family": "amorphous insulators on GaN and silicon carbide", "design": {"channel": "4H-SiC", "host": "Nb", "guest": "Ta", "share": 0.5, "nitrogen": 0}, "what": "one cell of amorphous NbTaO₅", "formula": "Nb14Ta14O70", "method": "Quenched from the melt with the learned potential PET-MAD, which also gave the vibrations, and relaxed with its cell in r²SCAN (our DFT code). The gap with vibrations is from one snapshot, so its difference from the gap at rest is noisy. A gap is at Γ. It passes over one filled level for every 20 anions, and up to as many empty ones that are spread over fewer than ten atoms. Our DFT code is version 0.2.0, and VASP is version 6.6.1, in our patched build r10. PET-MAD gives forces in two ways, as the gradient of its energy and by a quicker direct prediction, which needn't agree with it. This cell was quenched with the gradient, and the glasses in the method's own check against measurements with the direct forces. The optical permittivity is from r²SCAN in VASP.", "check_against_measurements": {"summary": "Barriers for holes were compared with 18 photoemission values from three groups, mostly of simple oxides on GaN. A change of insulator within one group's values was 0.63 eV off, against 1.03 eV for predicting no change, but among the metal oxides alone it was hardly better than predicting no change. Barriers for electrons failed the same check (1.6 eV off, no better than no change), and oxynitrides, the interface's own dipole and the other properties are unchecked.", "properties": {"barrier for holes": {"bar": "missed, with an error in a change of 0.63 eV, where 0.5 was allowed and predicting no change gives 1.03", "least_change_taken_as_resolved": "0.65 eV"}}, "failed": {"barrier for electrons": "an error in a change of 1.63 eV, against a bar of 0.50 and 1.60 for predicting no change"}}, "known_limit": "Against 12 measured cases on GaN and SiC, ten of this method's conduction edges were within about 0.8 eV, as often high as low. MgO's was about 3 eV too low, and that of an oxide of Al and Ti 1.5 eV too high. So a change in the barrier for electrons between insulators was no better than predicting none.", "caveats": ["By our own rule, a cell is partly crystallised if its cations' strongest Bragg peak is over half a perfect crystal's. Glassy ones have 0.15 to 0.4 of it, and some lie between.", "The hybrid's gaps of these glasses can miss those of real films by about 2 eV either way. Silica's is 9.9 eV against a measured 8.9 (Afanas'ev and Stesmans, 2000), and MgO's barriers on GaN are 2.3 eV for holes and 0.1 for electrons, against a measured 1.2 and 2.8 (Supardan and colleagues, 2019)."], "quench_ps": 13.8, "partly_crystallised": false, "density_g_cm3": 5.307, "optical_permittivity_zz": 3.943, "gap_ev": {"r2scan": 3.552, "hse06": 4.596, "dielectric_dependent_pbe0": 5.395, "dielectric_dependent_pbe0_with_vibrations": 5.28}, "cations": {"Nb": {"anions_around": 5.357, "median_bond_angstrom": 1.944}, "Ta": {"anions_around": 5.5, "median_bond_angstrom": 1.957}}, "largest_force_left_ev_angstrom": 0.028, "structure_from_learned_potential": {"lattice_angstrom": [[11.652, 0.0, 0.0], [0.0, 11.652, 0.0], [0.0, 0.0, 11.652]], "sites_fractional": [["O", 0.6867, 0.5752, 0.6956], ["Nb", 0.689, 0.695, 0.2266], ["Nb", 0.2699, 0.3301, 0.1923], ["O", 0.56, 0.2376, 0.9221], ["Ta", 0.9686, 0.2572, 0.5634], ["Ta", 0.1472, 0.7817, 0.8986], ["O", 0.5718, 0.5858, 0.1903], ["O", 0.545, 0.5676, 0.5429], ["O", 0.5769, 0.8151, 0.1741], ["O", 0.9231, 0.3307, 0.4319], ["O", 0.7659, 0.7082, 0.0678], ["O", 0.5474, 0.7952, 0.8892], ["O", 0.454, 0.5918, 0.755], ["O", 0.9891, 0.6466, 0.1148], ["O", 0.3185, 0.1025, 0.4071], ["Ta", 0.676, 0.6707, 0.5448], ["O", 0.1708, 0.6213, 0.9311], ["O", 0.4348, 0.9593, 0.035], ["O", 0.7281, 0.347, 0.3112], ["Nb", 0.8489, 0.059, 0.9257], ["O", 0.9828, 0.0901, 0.2305], ["Ta", 0.528, 0.9541, 0.5708], ["O", 0.1523, 0.9205, 0.3765], ["O", 0.9227, 0.5893, 0.7207], ["O", 0.8831, 0.1249, 0.606], ["O", 0.3149, 0.7392, 0.8276], ["O", 0.9929, 0.5008, 0.317], ["O", 0.1845, 0.018, 0.1632], ["O", 0.4115, 0.6692, 0.0493], ["Ta", 0.4708, 0.7603, 0.7659], ["O", 0.7924, 0.5722, 0.2555], ["Ta", 0.2987, 0.0271, 0.7688], ["O", 0.5487, 0.2089, 0.3494], ["Ta", 0.1777, 0.86, 0.217], ["O", 0.8649, 0.3528, 0.6544], ["O", 0.7984, 0.2081, 0.8945], ["O", 0.8113, 0.7647, 0.5954], ["Ta", 0.6904, 0.3336, 0.9351], ["Nb", 0.8989, 0.791, 0.0825], ["O", 0.9927, 0.8042, 0.9468], ["O", 0.8037, 0.8301, 0.2381], ["Ta", 0.8125, 0.4767, 0.7399], ["Nb", 0.0862, 0.5787, 0.2183], ["O", 0.6002, 0.4727, 0.9764], ["Ta", 0.4817, 0.5177, 0.0704], ["O", 0.4752, 0.1101, 0.566], ["O", 0.202, 0.8112, 0.061], ["Nb", 0.189, 0.0441, 0.468], ["O", 0.4029, 0.3828, 0.7312], ["O", 0.2285, 0.0095, 0.6199], ["Ta", 0.6581, 0.2145, 0.2279], ["O", 0.0731, 0.1531, 0.4776], ["O", 0.2555, 0.2167, 0.079], ["O", 0.208, 0.9411, 0.8628], ["O", 0.6652, 0.7167, 0.3901], ["O", 0.8535, 0.9531, 0.0547], ["Ta", 0.5343, 0.0841, 0.9758], ["Nb", 0.8517, 0.9681, 0.6085], ["O", 0.2041, 0.4807, 0.1649], ["O", 0.5741, 0.7806, 0.631], ["O", 0.1077, 0.2775, 0.2165], ["O", 0.5156, 0.3466, 0.5431], ["O", 0.0056, 0.8663, 0.2015], ["O", 0.0902, 0.3131, 0.651], ["Nb", 0.4354, 0.82, 0.1107], ["O", 0.3328, 0.3059, 0.3355], ["Ta", 0.5363, 0.4552, 0.666], ["Nb", 0.2956, 0.5636, 0.8442], ["O", 0.6765, 0.0274, 0.9439], ["Nb", 0.8756, 0.9773, 0.2746], ["Nb", 0.0979, 0.1451, 0.1217], ["Nb", 0.2502, 0.321, 0.6984], ["O", 0.4253, 0.3927, 0.15], ["O", 0.3607, 0.4734, 0.9521], ["O", 0.8607, 0.9856, 0.7862], ["O", 0.873, 0.9718, 0.4288], ["Nb", 0.8328, 0.4568, 0.3639], ["O", 0.6897, 0.9735, 0.5836], ["O", 0.0422, 0.6613, 0.5131], ["Ta", 0.4313, 0.231, 0.4589], ["O", 0.78, 0.5359, 0.4902], ["O", 0.4116, 0.9079, 0.6964], ["O", 0.6511, 0.3784, 0.7579], ["O", 0.0985, 0.7515, 0.7466], ["Nb", 0.9812, 0.7216, 0.6321], ["O", 0.4926, 0.9054, 0.4358], ["O", 0.4342, 0.0694, 0.8437], ["O", 0.8192, 0.44, 0.894], ["O", 0.2446, 0.1828, 0.783], ["O", 0.2962, 0.2803, 0.5563], ["O", 0.7513, 0.0886, 0.2512], ["O", 0.2052, 0.4781, 0.7458], ["O", 0.7112, 0.2978, 0.0927], ["O", 0.3428, 0.8422, 0.2383], ["O", 0.1581, 0.702, 0.2825], ["O", 0.9994, 0.1214, 0.992], ["O", 0.5482, 0.1436, 0.1291], ["O", 0.9905, 0.8927, 0.6062]]}, "structure_after_r2scan": {"lattice_angstrom": [[11.729, -0.198, -0.174], [-0.198, 11.666, -0.311], [-0.174, -0.311, 11.343]], "sites_fractional": [["O", 0.6776, 0.5773, 0.7122], ["Nb", 0.6957, 0.6924, 0.2294], ["Nb", 0.2789, 0.3345, 0.1981], ["O", 0.5689, 0.2295, 0.9187], ["Ta", 0.9804, 0.2661, 0.5791], ["Ta", 0.1294, 0.7801, 0.8796], ["O", 0.5733, 0.5875, 0.1787], ["O", 0.5302, 0.5641, 0.5526], ["O", 0.5808, 0.8142, 0.1741], ["O", 0.9629, 0.3763, 0.4675], ["O", 0.763, 0.6973, 0.0611], ["O", 0.5223, 0.8113, 0.9095], ["O", 0.4491, 0.595, 0.7688], ["O", 0.9857, 0.6432, 0.0927], ["O", 0.3208, 0.1067, 0.391], ["Ta", 0.6622, 0.6643, 0.5509], ["O", 0.1507, 0.6196, 0.915], ["O", 0.4395, 0.9681, 0.0535], ["O", 0.7694, 0.3515, 0.3291], ["Nb", 0.8492, 0.0586, 0.9299], ["O", 0.9986, 0.0855, 0.2338], ["Ta", 0.5237, 0.9468, 0.571], ["O", 0.1513, 0.9286, 0.3715], ["O", 0.9101, 0.603, 0.7273], ["O", 0.8872, 0.1309, 0.6033], ["O", 0.302, 0.7422, 0.8237], ["O", 0.9983, 0.4928, 0.2845], ["O", 0.1933, 0.0144, 0.1586], ["O", 0.4047, 0.6581, 0.028], ["Ta", 0.4577, 0.7632, 0.771], ["O", 0.7985, 0.5836, 0.2746], ["Ta", 0.2942, 0.0213, 0.7684], ["O", 0.5677, 0.217, 0.3599], ["Ta", 0.1809, 0.858, 0.2095], ["O", 0.8731, 0.3563, 0.6721], ["O", 0.801, 0.2106, 0.9141], ["O", 0.7964, 0.767, 0.6065], ["Ta", 0.6944, 0.3346, 0.9406], ["Nb", 0.8987, 0.7814, 0.0708], ["O", 0.9749, 0.7999, 0.9221], ["O", 0.8052, 0.828, 0.2337], ["Ta", 0.8078, 0.4804, 0.7501], ["Nb", 0.0888, 0.5764, 0.1943], ["O", 0.5858, 0.4668, 0.9579], ["Ta", 0.4756, 0.5101, 0.0599], ["O", 0.4795, 0.1034, 0.5616], ["O", 0.1782, 0.8066, 0.0478], ["Nb", 0.19, 0.0608, 0.4598], ["O", 0.4175, 0.3723, 0.7509], ["O", 0.2279, 0.0184, 0.612], ["Ta", 0.6745, 0.2291, 0.2376], ["O", 0.0745, 0.1667, 0.4757], ["O", 0.2609, 0.216, 0.0784], ["O", 0.1941, 0.9386, 0.855], ["O", 0.6558, 0.7131, 0.3963], ["O", 0.8567, 0.9526, 0.0562], ["Ta", 0.5404, 0.081, 0.9798], ["Nb", 0.8487, 0.9737, 0.5974], ["O", 0.2133, 0.479, 0.1622], ["O", 0.5666, 0.7818, 0.6436], ["O", 0.1247, 0.2724, 0.2293], ["O", 0.514, 0.3474, 0.553], ["O", 0.0039, 0.8616, 0.1938], ["O", 0.098, 0.2973, 0.6869], ["Nb", 0.4485, 0.8168, 0.0937], ["O", 0.3487, 0.3157, 0.3451], ["Ta", 0.5375, 0.4588, 0.6821], ["Nb", 0.2893, 0.5684, 0.8553], ["O", 0.6786, 0.0231, 0.9441], ["Nb", 0.8793, 0.9824, 0.2595], ["Nb", 0.111, 0.1415, 0.1214], ["Nb", 0.2663, 0.3123, 0.714], ["O", 0.4323, 0.3889, 0.149], ["O", 0.3365, 0.4589, 0.9535], ["O", 0.8606, 0.9922, 0.7818], ["O", 0.8689, 0.9789, 0.4195], ["Nb", 0.8613, 0.4772, 0.3873], ["O", 0.6868, 0.9716, 0.5793], ["O", 0.9718, 0.6306, 0.4843], ["Ta", 0.4402, 0.2267, 0.4585], ["O", 0.7645, 0.5365, 0.5059], ["O", 0.398, 0.8992, 0.6868], ["O", 0.6592, 0.3742, 0.7562], ["O", 0.0921, 0.744, 0.7172], ["Nb", 0.956, 0.7165, 0.6164], ["O", 0.4851, 0.8911, 0.4322], ["O", 0.436, 0.0527, 0.8459], ["O", 0.8195, 0.4501, 0.9077], ["O", 0.2578, 0.1776, 0.8008], ["O", 0.2998, 0.2587, 0.5684], ["O", 0.768, 0.1048, 0.239], ["O", 0.2285, 0.4792, 0.7293], ["O", 0.7047, 0.3263, 0.1056], ["O", 0.3405, 0.8281, 0.2147], ["O", 0.1496, 0.7029, 0.2762], ["O", 0.004, 0.1204, 0.9919], ["O", 0.5612, 0.155, 0.1334], ["O", 0.978, 0.886, 0.5934]]}, "run_times": ["r²SCAN and HSE06 on the channel's crystal in our DFT code (8 atoms): 8 s on 16 vCPUs (Intel Xeon).", "melt and quench of the insulator on the channel with PET-MAD, 10 runs (271 atoms): 747 to 1,619 s each on 16 vCPUs (AMD EPYC, Intel Xeon).", "r²SCAN relaxation of the stack in our DFT code, 10 runs (367 atoms): 195 to 731 s each on 16 vCPUs (AMD EPYC, Intel Xeon).", "melt, quench and vibrations of the glass with PET-MAD, on its energy's gradient, 6 runs (98 atoms): 2,170 to 2,388 s each on 4 vCPUs (Intel Xeon).", "r²SCAN relaxation of the glass in our DFT code, 6 runs (98 atoms): 150 to 991 s each on 16 vCPUs (AMD EPYC, Intel Xeon).", "levels of the glass in our DFT code, once with HSE06 and twice with dielectric-dependent PBE0, 6 runs (98 atoms): 234 to 386 s each on 16 vCPUs (AMD EPYC)."]}